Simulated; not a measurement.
{"formula": "CsZnPS4", "space_group": "P2_1/m", "property": "effective masses", "method": {"name": "r²SCAN+rVV10 without spin–orbit coupling or phonons, as the bare bands' conductivity masses, averaged over each edge's carriers at 300 K", "program": "The DFT code and BoltzTraP2 26.3.1", "known_error": "In our tests against HSE06 with spin–orbit coupling, r²SCAN's mean masses were 8% off for the electrons of 12 semiconductors and 13% off for the holes of nine, which were mostly too light."}, "notes": ["A carrier's mass is the harmonic mean over directions.", "The distance to the next band is the least at one k-point, among the states within 0.1 eV of the edge.", "Coordinates of k are in the reciprocal axes of the conventional cell.", "The remaining notes are on the crystal's structure and ground state.", "The gap in r²SCAN+rVV10 is typically 20 to 30% too narrow, by our tests."], "caution": "Some of these results are doubtful; see the notes after them.", "values": {"electron_mass_mₑ": 1.7, "electron_masses_by_direction_mₑ": {"along b": 0.9, "at 10° from c": 1.9, "at 10° from the normal to the bc plane": 5.5}, "electron_density_of_states_mass_mₑ": 2.7, "effective_density_of_conduction_states_at_300_K_per_cm3": 1.1e+20, "conduction_bottom_at": "near k = (0.33, 0, −0.58)", "distance_to_the_next_conduction_band_eV": 0.18, "hole_mass_mₑ": 1.5, "hole_masses_by_direction_mₑ": {"along b": 0.82, "at 8° from c": 2.0, "at 8° from the normal to the bc plane": 3.6}, "hole_density_of_states_mass_mₑ": 1.7, "effective_density_of_valence_states_at_300_K_per_cm3": 5.4e+19, "valence_top_at": "zone-boundary point k = (0, 0, 0.5)", "distance_to_the_next_valence_band_eV": 0.39}, "structure": {"cell": {"a": 5.825, "b": 7.275, "c": 9.285, "beta": 108.27}, "sites": [["Cs", "2e", 0.2058, 0.25, 0.3829], ["Zn", "2e", 0.6537, 0.25, 0.822], ["P", "2e", 0.1458, 0.25, 0.7963], ["S", "2e", 0.8272, 0.25, 0.6179], ["S", "2e", 1.0389, 0.25, 0.986], ["S", "4f", 0.3528, 0.0252, 0.786]], "relaxed_in": "r²SCAN+rVV10", "starting_structure": "a calculated one from the Alexandria database"}, "ground_state": {"method": "r²SCAN+rVV10", "program": "dft", "energy_above_hull_meV_per_atom": 52, "magnetic_order": "none"}, "notes_on_the_results": {"notes": ["HSE06 puts the conduction bottom at zone-boundary point k = (0.5, 0, −0.5), so the electrons' masses may differ from these."]}, "run_times": {"this_property": ["r²SCAN+rVV10 single point with band energies, 5 runs (14 atoms, 24 k-points): from 13 s (bands at 52 k-points) to 40 s (bands at 261 k-points) on 16 vCPUs, summing to 1.8 min.", "r²SCAN+rVV10 single point with band energies, 2 runs (14 atoms, 24 k-points): 11 s (bands at 1 k-point) and 18 s (bands at 14 k-points) on 4 vCPUs (Intel Xeon).", "BoltzTraP2, band interpolation and Boltzmann transport (14 atoms, 4 bands, 576 irreducible k-points): 13 s on 4 vCPUs (AMD EPYC).", "Together these used 32 vCPU-minutes."]}}